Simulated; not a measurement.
{"formula": "Sc2ZrNi4Si4", "space_group": "Immm", "property": "optical response and colour of a metal", "method": {"name": "r²SCAN", "program": "dft", "known_error": "In our tests on 21 metals, its reflectance near 633 nm missed the measured one by 4 percentage points in the median, but by 19 to 28 in copper, TiN and AuAl₂, and in an earlier test by 38 in VN."}, "notes": ["The spectrum is that of independent particles, without local fields or spin–orbit coupling. The free electrons' damping isn't calculated, but taken as 0.1 eV. The transitions between bands are smeared by 0.1 eV, and their lifetimes, which would smooth peaks and dips, are left out.", "A reflectance is a flat surface's at normal incidence, and the colour is that of its mirror reflection in daylight. They and ε are means over polarisations. The film is free-standing and has that mean ε, and the sunlight is AM1.5G. The sphere is far smaller than the wavelength, and a value for a range is a mean over photon energy.", "The lowest plasmon is taken as the first energy at which ε₁ rises through zero with an ε₂ under 2, or under 5 if that zero is sharp. The strongest peak of energy loss can lie far higher. Over 8 eV ε₁ often grazes zero, so the plasmon can be many eV wide, and another zero could have counted. Its energy hasn't been tested against measurement."], "values": {"unscreened_plasma_energy_of_free_electrons_eV": 2.87, "least_unscreened_plasma_energy_over_polarisations_eV": 2.31, "polarisation_of_plasmon_and_onset": "along a", "lowest_plasmon_eV": 17.87, "interband_onset_eV": null, "reflectance_percent": {"450 nm": 44, "550 nm": 50, "633 nm": 50, "650 nm": 50}, "permittivity_at_633_nm": {"ε1": 5.0, "ε2": 20}, "interband_ε2": {"0.5 eV": 32, "0.75 eV": 24, "1 eV": 28, "1.25 eV": 29, "1.5 eV": 24, "2 eV": 20, "3 eV": 14, "5 eV": 11}, "colour_CIELAB": {"L*": 76, "a*": -3, "b*": 5, "C*": 6}, "sunlight_absorbed_by_an_opaque_piece_percent": 48, "daylight_through_a_10_nm_film_percent": 24, "width_of_hyperbolic_range_eV": 0.0, "absorption_of_a_small_sphere_in_water_um2_per_um3": {"400 to 700 nm": 15, "700 to 1350 nm": 5.0}, "mean_interband_ε2_from_800_to_2500_nm": 27}, "structure": {"cell": {"a": 3.821, "b": 6.41, "c": 12.604}, "sites": [["Sc", "4i", 0, 0, 0.3737], ["Zr", "2b", 0, 0.5, 0.5], ["Ni", "8l", 0, 0.197, 0.1776], ["Si", "4g", 0, 0.3064, 0], ["Si", "4j", 0.5, 0, 0.2185]], "relaxed_in": "r²SCAN", "starting_structure": "a calculated one from the Open Quantum Materials Database"}, "ground_state": {"method": "r²SCAN", "program": "dft", "energy_above_hull_meV_per_atom": 0, "magnetic_order": "none"}, "notes_on_the_results": {"notes": ["The free electrons' plasma energy is 2.87 eV (3.6 along a, 2.3 along b and 2.5 along c). The plasmon is given for light polarised along a, where the crystal conducts best. That polarisation's ε₁ first rises through zero at 0.77 eV, but with an ε₂ of 18 that is too damped to count as a plasmon. The lowest zero that is sharp, or has little loss, is the plasmon at 17.87 eV.", "For light polarised along a, the ε₂ of the transitions between bands is already over 1 at 0.3 eV, the lowest energy that is looked at, so no onset is given. A clear window, in which it stays under 1 just above the plasmon, is looked for only where the plasmon lies under 5 eV.", "At 633 nm, depending on the polarisation, it reflects 46% along a, 51% along b and 54% along c, a contrast of 8 points.", "The absorption of a small sphere of it in water has no strong, clear peak between 0.5 and 5 eV, but rises to 43 μm² per μm³ by 5 eV. The sphere's plasmon needs ε₁ near −3.5 and a small ε₂.", "From 5.70 eV to 6.70 eV, ε₁ is negative for one polarisation and positive for another, and that is the widest of several such stretches. But to count as hyperbolic it has to be larger in size than ε₂ in both, and no such range is 0.05 eV wide. Within that stretch it comes nearest at 5.88 eV, where ε is −1.1 + 7.7i along a, 0.00 + 8.3i along b and 0.71 + 7.9i along c."]}, "run_times": {"this_property": ["r²SCAN single point with independent-particle optics (11 atoms, 432 k-points, 145 bands, k·p interpolation between the k-points): 2.5 min on 4 vCPUs (AMD EPYC)."]}}